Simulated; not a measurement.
{"step": "AlH2(N(CH3)3)* → AlH(N(CH3)3)* + H*", "face": "NiAl(100)", "about": "Part of a network of reactions for the thermal atomic layer deposition of NiAl on itself. The slab was cut from the crystal at rev-vdW-DF2's lattice (a = 2.881 Å), and is 8.6 Å thick, with its lowest 57% of atoms held and Al outermost. In rev-vdW-DF2 its surface energy is 26% above that of the lowest face that was tried, (110), at chemical potentials midway between those of the film's equilibria with its two neighbouring solids. In rev-vdW-DF2's tests of this slab with Cl, CO and an adatom, a finer k-mesh than the energies' moved an energy of adsorption by up to 0.02 eV (1.4%), a wider cell (where the site was the same) by 0.007 eV (0.4%), and more held layers by 0.03 eV (1.9%), where the percentages are of those energies' mean size.", "method": "Plane-wave PAW DFT in our DFT code. rev-vdW-DF2 made the structures and vibrations, from starts that learned potentials proposed, and r²SCAN+rVV10, optB88-vdW and RPBE are single points on those structures. optB88-vdW is close kin to rev-vdW-DF2, so their agreement shows little, and RPBE has no dispersion, so it binds large fragments too weakly. A star marks what is adsorbed. Each fragment is alone in its cell on a clean face, where a film that grows is crowded and rough. Energies are electronic, with no zero-point energy unless they say so. The slab is Al48Ni36, with its lowest 48 atoms held, in a cell of 1.00 nm² by 27.5 Å, with a dipole correction. Its k-mesh is 2×2 shifted for structures and 3×3 shifted for energies, which are extrapolated from a Gaussian smearing of 0.2 eV. Each energy had a search for lower electronic states. rev-vdW-DF2's also tested for a magnet, and the other methods have spin only where it found one. Wavenumbers are with the slab held still, so by the reduced mass the stretch of a bond to one of its atoms is too low, by up to about half where that atom is much the lighter. Reactants and products are each at their lowest found, and apart, from runs that aren't among those timed here. Atoms count as bonded within 1.22 times the sum of their covalent radii plus 0.1 Å, and hollows of different stacking aren't told apart.", "search": "The learned potential PET-MAD began 18 scans and 40 guesses with the bonds half made, and refined the lowest, which it also tried at 24 other places. Another learned potential climbed from 32 copies of the lowest tops. DFT tried 2 of the lowest paths, and a lower one may exist. Moves between sites and conformers are taken to be faster than the step. One calculator jumped between all these structures, which is the likely cause of any warning on its trajectory's energy.", "known_errors": ["Against 15 barriers of small molecules on Ru, Rh, Ir and NiAl, derived from measurements (three are those of functionals that match molecular beams, one of them RPBE), the mean absolute error was 0.41 eV (46% of the mean size) in rev-vdW-DF2, 0.50 (55%) in r²SCAN+rVV10, 0.35 (39%) in optB88-vdW and 0.16 (18%) in RPBE. On average rev-vdW-DF2 put the 7 from the gas 0.56 eV (77%) too low, the 5 splittings on the surface 0.29 eV (31%) too low and the 3 recombinations 0.28 eV (22%) too high. In rev-vdW-DF2, 29 differences between them of over 0.2 eV (0.87 on average) were 58% off, and 86% had the right sign. So rev-vdW-DF2 missed our pass mark (0.2 eV and 25%, with differences under 50% off and 85% right in sign). RPBE met it. Trends between faces are barely tested. No measured case had a halogen, a precursor or a large ligand, or was on Mo or a silicide.", "In all 26 whole reactions that were checked against tabulated enthalpies (of metal halides, carbonyls and RuO₄), all four methods put the way from the gaseous precursor to the film too far uphill, by a mean 1.6 to 1.9 eV a molecule (47% to 57% of the mean size). Their spread doesn't show this error, and how it's shared among the steps is unknown.", "A random 162 steps were searched again on PET-MAD alone, about three times as hard and from another seed. In rev-vdW-DF2 its top was over 0.1 eV lower (about 14% of a typical barrier) in 24, and that much higher in 11. Only 10 of the lower ones were converged saddles that lead to the products, and those were at most 0.5 eV lower.", "As a test of the program alone, VASP made r²SCAN+rVV10 single points on the same structures for 1099 steps of smaller fragments without spin. Its barriers differed from our DFT code's by a mean 0.004 eV (0.6% of their mean size), and by at most 0.03."], "outcome": "The top is a saddle that was converged on DFT's forces, with a negative curvature along its mode. DFT relaxations from its two sides gave the structures before and after it. Those could stop at 0.05 eV/Å, so either may be a shelf and no true minimum.", "top_above_the_reactants_eV": {"rev-vdW-DF2": 0.32, "r²SCAN+rVV10": 0.4, "optB88-vdW": 0.32, "RPBE": 0.28, "range": "0.12 eV, 36% of their mean size (0.08 eV without RPBE)"}, "reaction_energy_eV": {"rev-vdW-DF2": -0.18, "r²SCAN+rVV10": -0.18, "optB88-vdW": -0.2, "RPBE": -0.25, "range": "0.07 eV, 35% of their mean size (0.02 eV without RPBE)", "signs": "agree"}, "rates": {"about": "By transition-state theory, at kT/h over the highest in free energy of the top and the two sides, with no tunnelling, diffusion or count of equivalent paths. Where two fragments meet, a constant is per site, and is to be multiplied by both coverages. The adsorbate's atoms vibrate harmonically on a rigid slab, with imaginary modes and those under 50 cm⁻¹ raised to that, which understates the entropy of what is loosely bound.", "°C": [200, 300, 400], "forward": {"rev-vdW-DF2_zero_point_change_to_the_top_eV": -0.06, "rev-vdW-DF2_prefactor_over_the_top_at_300_°C_per_s": "1.1e+13", "log10_rate_constant_per_s": {"rev-vdW-DF2": [10.2, 10.8, 11.1], "r²SCAN+rVV10": [9.4, 10.1, 10.6], "optB88-vdW": [10.2, 10.8, 11.2], "RPBE": [10.6, 11.1, 11.4], "range": [1.2, 1.0, 0.8], "range_without_RPBE": [0.8, 0.7, 0.6]}}, "backward": {"rev-vdW-DF2_zero_point_change_to_the_top_eV": -0.03, "rev-vdW-DF2_prefactor_over_the_top_at_300_°C_per_s": "5.6e+12", "log10_rate_constant_per_s": {"rev-vdW-DF2": [7.7, 8.6, 9.2], "r²SCAN+rVV10": [7.0, 8.0, 8.7], "optB88-vdW": [7.5, 8.4, 9.1], "RPBE": [7.4, 8.4, 9.0], "range": [0.7, 0.6, 0.5], "range_without_RPBE": [0.7, 0.6, 0.5]}}}, "in_rev-vdW-DF2": {"apart": {"AlH2(N(CH3)3)*": "Al to 4 Al; H to 1 Al (×2)", "AlH(N(CH3)3)*": "Al to 4 Al; H to 1 Al", "H*": "H to 1 Al"}, "along_the_path": {"before": {"eV_against_the_top_on_the_structures_mesh": -0.34, "parting_Al1–H15_Å": 1.87, "bonded": "Al to 4 Al and 1 Ni; H to 1 Al (×2)"}, "top": {"eV_against_the_top_on_the_structures_mesh": 0.0, "parting_Al1–H15_Å": 2.92, "bonded": "Al to 4 Al; H to 1 Al (×2)"}, "after": {"eV_against_the_top_on_the_structures_mesh": -0.47, "parting_Al1–H15_Å": 4.44, "bonded": "Al to 4 Al; H to 1 Al (×2)"}}, "at_the_top": {"bonds_to_the_slab_Å": {"Al1–Al(s)": [2.61, 2.61, 2.68, 2.75], "H15–Al(s)": [1.68], "H16–Al(s)": [1.72]}, "own_bonds_Å": {"Al1–N6": 2.07, "C2–N6": 1.48, "N6–C7": 1.48, "N6–C11": 1.48, "Al1–H16": 1.79}, "bader_charge_e": -1.12, "bader_charges_e": {"Al1": 0.53, "C2": 0.28, "N6": -1.14, "C7": 0.28, "C11": 0.28}, "work_function_eV": {"clean": 4.22, "with_it": 2.66}, "largest_move_of_a_slab_atom_Å": 0.14, "wavenumbers_cm-1": "462i 47 52 57 120 154 163 235 252 259 282 287 338 410 412 490 527 547 794 983 984 1035 1079 1081 1103 1212 1229 1230 1387 1389 1394 1422 1426 1430 1432 1446 1450 1452 1461 2920 2922 2927 3007 3007 3009 3037 3039 3039", "structure_Å": "Al1 0.00 0.00 1.67; C2 -0.29 1.36 4.21; H3 0.47 2.05 3.82; H4 -1.27 1.67 3.82; H5 -0.30 1.39 5.31; N6 0.01 -0.02 3.74; C7 1.35 -0.44 4.22; H8 1.38 -0.43 5.32; H9 2.11 0.24 3.82; H10 1.56 -1.45 3.85; C11 -1.03 -0.96 4.23; H12 -2.01 -0.65 3.83; H13 -0.81 -1.97 3.86; H14 -1.05 -0.96 5.33; H15 0.06 2.90 1.41; H16 0.33 -1.76 1.64; Al(s) -2.08 -0.27 0.12; Al(s) -0.45 2.14 0.00; Al(s) 2.00 0.52 0.08; Al(s) 0.37 -2.01 -0.06"}}, "run_times": ["a search for a fragment's poses with the learned potential PET-MAD (100 atoms): 718 s on 16 vCPUs (Intel Xeon).", "a search for a step's saddles with the learned potential PET-MAD (100 atoms): 1,131 s on 16 vCPUs (AMD EPYC).", "rev-vdW-DF2 search for a saddle and its ends in our DFT code, with the learned potential PET-MAD choosing the steps (100 atoms): 417 s on 16 vCPUs (AMD EPYC).", "rev-vdW-DF2 relaxation of a slab in our DFT code (84 atoms): 53 s on 16 vCPUs (Intel Xeon).", "rev-vdW-DF2 single point on a slab in our DFT code, with a search for lower electronic states, 3 runs (84 to 100 atoms): 37 to 1,226 s each on 16 vCPUs (AMD EPYC, Intel Xeon).", "r²SCAN+rVV10 single point on a slab in our DFT code, with a search for lower electronic states, 2 runs (84 to 100 atoms): 130 to 134 s each on 16 vCPUs (AMD EPYC).", "optB88-vdW single point on a slab in our DFT code, with a search for lower electronic states, 2 runs (84 to 100 atoms): 73 to 159 s each on 16 vCPUs (Intel Xeon).", "RPBE single point on a slab in our DFT code, with a search for lower electronic states, 2 runs (84 to 100 atoms): 44 to 152 s each on 16 vCPUs (Intel Xeon).", "searches for saddles and their ends with a learned potential, and not DFT (100 atoms): 18 s on one shared H100.", "rev-vdW-DF2 force constants of an adsorbate by finite differences in our DFT code, 3 runs (100 atoms): 445 to 562 s each on 16 vCPUs (AMD EPYC)."]}